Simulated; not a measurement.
{"formula": "La2Bi2O7", "space_group": "P2_1", "property": "spin–orbit splittings at the band edges", "method": {"name": "r²SCAN with spin–orbit coupling", "program": "dft", "known_error": "In our tests on 11 semiconductors with no atom heavier than tellurium, r²SCAN's split-off energies were typically 5% under the measured ones (in Carrier and Wei, arXiv:cond-mat/0403409), while its gaps are usually too narrow, and its spin splittings have had only one test against measurement (Sakano et al., arXiv:1205.3005)."}, "notes": ["The bands, and so the gap, were made self-consistent with spin–orbit coupling, with no atom moved.", "Coordinates of k are in the reciprocal axes of the conventional cell."], "caution": "The crystal's structure or ground state is in some doubt; see the notes after the results.", "structure": {"cell": {"a": 8.187, "b": 6.012, "c": 14.307, "beta": 101.31}, "sites": [["La", "2a", 0.1388, 0, 0.0655], ["La", "2a", 0.2666, 0.4457, 0.4363], ["La", "2a", 0.2747, 0.942, 0.6107], ["La", "2a", 0.3407, 0.4552, 0.8885], ["Bi", "2a", 0.0222, 0.4384, 0.6202], ["Bi", "2a", 0.0663, 0.9346, 0.8162], ["Bi", "2a", 0.4276, 0.4577, 0.1753], ["Bi", "2a", 0.4497, 0.9637, 0.344], ["O", "2a", -0.0118, 0.0496, 0.6799], ["O", "2a", 0.0672, 0.213, 0.9081], ["O", "2a", 0.0751, 0.6885, 0.5176], ["O", "2a", 0.1393, 0.7339, 0.9403], ["O", "2a", 0.1075, 0.6277, 0.7564], ["O", "2a", 0.1817, 0.3302, 0.1694], ["O", "2a", 0.2281, 0.0544, 0.4305], ["O", "2a", 0.3063, 0.3314, 0.6025], ["O", "2a", 0.3127, 0.0778, 0.8085], ["O", "2a", 0.3797, 0.7828, 0.13], ["O", "2a", 0.4154, 0.2758, 0.0492], ["O", "2a", 0.4278, 0.5491, 0.3165], ["O", "2a", 0.4546, 0.7053, 0.5422], ["O", "2a", 0.4444, 0.6759, 0.7569]], "relaxed_in": "r²SCAN", "starting_structure": "a calculated one from the Materials Project"}, "values": {"r²SCAN_gap_without_the_coupling_eV": 0.85, "r²SCAN_gap_with_the_coupling_eV": 0.88, "valence_top_at": "near k = (0, 0.21, 0.5)", "conduction_bottom_at": "Γ", "valence_spin_splitting_meV": 18, "conduction_spin_splitting_meV": 0, "conduction_spin_splitting_coefficient_α_eV_Å": 0.06}, "ground_state": {"method": "r²SCAN", "program": "dft", "energy_above_hull_meV_per_atom": 61, "magnetic_order": "none"}, "notes_on_the_results": {"notes": ["Without the coupling, neither edge is a threefold level that lies clear of the other bands, so no split-off energy is given.", "Spins at the valence edge: the band's two branches lie 18 meV apart, with their spins along [0 1 0]. The edge is a valley away from the k-points at which time reversal makes them meet, so it has no linear coefficient. Of such points the band comes nearest to the edge at Γ, 4.5 meV lower, near which its branches part by 2αk, with α of 0.07 eV Å along [0 1 0], under 0.05 roughly along [3 0 −1], and next to nothing at right angles to both.", "Spins at the conduction edge: the band's two branches lie within 1 meV of each other. Near Γ they part by 2αk, with a linear coefficient α of 0.06 eV Å roughly along [1 0 2] and next to nothing across it. The spins keep mostly to one axis, roughly along [3 0 1]. Their component along it makes up 99% of their squared length, with each direction of k weighted by its splitting squared. Rashba's pattern makes up 33% of the spins' squared length, with the same weights.", "The remaining notes are on the crystal's structure and ground state.", "The crystal's relaxation moved far from the starting structure.", "The ground state's band edges weren't searched for again with spin–orbit coupling, so its gap with that may be too wide.", "At its size, the gap in r²SCAN is typically 20 to 40% too narrow, by our tests, and can be under half the real one."]}, "run_times": {"this_property": ["r²SCAN+SOC single point with band energies (44 atoms, 24 k-points, with a search for the band edges over many further k-points): 7.7 min on 16 vCPUs (AMD EPYC)."]}}